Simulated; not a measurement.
{"formula": "K4PaNb3O12", "space_group": "Im-3m", "property": "spin–orbit splittings at the band edges", "method": {"name": "r²SCAN with spin–orbit coupling", "program": "dft", "known_error": "In our tests on 11 semiconductors with no atom heavier than tellurium, r²SCAN's split-off energies were typically 5% under the measured ones (in Carrier and Wei, arXiv:cond-mat/0403409), while its gaps are usually too narrow, and its spin splittings have had only one test against measurement (Sakano et al., arXiv:1205.3005)."}, "notes": ["The bands, and so the gap, were made self-consistent with spin–orbit coupling, with no atom moved.", "The crystal has an inversion, which with time reversal keeps every level twofold, so no band's spins are split.", "Coordinates of k are in the reciprocal axes of the conventional cell.", "The remaining notes are on the crystal's structure and ground state.", "Few compounds of Pa have been made, so a missing competing phase is likelier than usual.", "Where empty 5f levels set the gap, that in r²SCAN can be far narrower than a hybrid functional's, and we haven't tested it against measurement."], "structure": {"cell": {"a": 8.181}, "sites": [["K", "8c", 0.25, 0.25, 0.25], ["Pa", "2a", 0, 0, 0], ["Nb", "6b", 0, 0.5, 0.5], ["O", "12d", 0.25, 0, 0.5], ["O", "12e", 0.2617, 0, 0]], "relaxed_in": "r²SCAN", "starting_structure": "a calculated one from the Alexandria database"}, "values": {"r²SCAN_gap_without_the_coupling_eV": 2.55, "r²SCAN_gap_with_the_coupling_eV": 2.49, "valence_top_at": "near k = (0.92, 0.08, 0)", "conduction_bottom_at": "Γ", "valence_split_off_energy_eV": 0.018, "valence_spin_splitting_meV": 0, "valence_spin_splitting_coefficient_α_eV_Å": 0, "conduction_split_off_energy_eV": 0.14, "conduction_spin_splitting_meV": 0, "conduction_spin_splitting_coefficient_α_eV_Å": 0}, "ground_state": {"method": "r²SCAN", "program": "dft", "energy_above_hull_meV_per_atom": 38, "magnetic_order": "none"}, "notes_on_the_results": {"notes": ["Without the coupling, the valence edge at H is a threefold level. With it, the edge there is fourfold, counting spins, and a twofold level lies 18 meV lower, which is the split-off energy.", "Without the coupling, the conduction edge at Γ is a threefold level. With it, the edge there is fourfold, counting spins, and a twofold level lies 143 meV higher, which is the split-off energy."]}, "run_times": {"this_property": ["r²SCAN+SOC single point with band energies (20 atoms, 32 k-points, with a search for the band edges over many further k-points): 15 s on 16 vCPUs (Intel Xeon)."]}}